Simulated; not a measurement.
{"formula": "Rb2LiSbS4", "space_group": "Fddd", "property": "Mössbauer parameters", "of": {"nucleus": "121Sb"}, "method": {"name": "r²SCAN+rVV10", "program": "dft", "known_error": "In our tests its isomer shifts missed 16 measured ones by 0.5 mm/s on average, and its quadrupole couplings missed 83 measured ones of various elements, three of them Sb's, by 10% in the median."}, "notes": ["The parameters are for atoms at rest. Velocities are for the γ ray of 37.13 keV. The coupling is eQVzz, for the ground level's tabulated quadrupole moment Q of −543 mb (Stone, IAEA, INDC(NDS)-0833, 2021).", "The isomer shift is against InSb, from the density at the nucleus by a straight line that is fitted to the measured shifts of 16 sites. In our tests that line put InSb itself at +0.47 mm/s, and not at zero. How well it ranks similar crystals hasn't been tested.", "Spin–orbit coupling is left out, which can move the gradients at and beside Sb. In our tests it moved some heavy elements' by next to nothing, and Bi's in Bi₂Se₃ by over half.", "Where the asymmetry is near 1, the signs and Vzz's axis say little.", "The remaining notes are on the crystal's structure and ground state.", "The gap in r²SCAN+rVV10 is typically 20 to 30% too narrow, by our tests."], "values": {"sites": {"Sb": {"isomer_shift_mm_per_s": 3.19, "quadrupole_coupling_mm_per_s": -0.9, "Vzz_1e21_V_per_m2": 2.05, "asymmetry": 0.95, "Vzz_axis": "along c"}}}, "structure": {"origin_choice": 2, "cell": {"a": 5.884, "b": 13.461, "c": 23.767}, "sites": [["Rb", "16g", 0.125, 0.125, 0.3035], ["Li", "8a", 0.125, 0.125, 0.125], ["Sb", "8b", 0.125, 0.125, 0.625], ["S", "32h", 0.1118, 0.2726, 0.8217]], "relaxed_in": "r²SCAN+rVV10", "starting_structure": "a calculated one from the Alexandria database"}, "ground_state": {"method": "r²SCAN+rVV10", "program": "dft", "energy_above_hull_meV_per_atom": 49, "magnetic_order": "none"}, "notes_on_the_results": {"notes": ["By Löwdin's projections, Sb's valence shell holds 1.31 s and 2.57 p electrons, of which the p orbital along the axis of Vzz holds 0.85 electrons, and the two across it 0.86 each on average. These counts move charge from anions to cations, so they compare only between sites with like neighbours, and to about 0.03 electron. In our tests an imbalance of under 0.2 electron followed the gradient poorly. In a few test crystals an s electron was worth about −19 mm/s of shift, and a p electron +1."]}, "run_times": {"this_property": ["r²SCAN+rVV10 single point with electric field gradients (16 atoms, 120 k-points): 13 s on 16 vCPUs (Intel Xeon).", "r²SCAN+rVV10 single point (16 atoms, 120 k-points): 16 s on 16 vCPUs (Intel Xeon).", "Together these used 7.7 vCPU-minutes."]}}